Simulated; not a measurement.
{"formula": "HgZnS2", "space_group": "Pna2_1", "property": "Pockels effect", "method": {"name": "r²SCAN perturbation theory for χ⁽²⁾, the Raman tensors, the Born charges and the vibrations at Γ, in a clamped cell at 0 K and at low optical frequency", "program": "The DFT code, with our own scripts for combining those by Veithen, Gonze and Ghosez's formula", "known_error": "In our tests on three crystals whose gaps in r²SCAN are under 1.5 eV, CdSe's r was 0.9 times the measured one, GaAs's 1.4 times, and CuCl's had the wrong sign."}, "notes": ["r is in Voigt's notation, with x, y and z along a, b and c. Symmetry gives the entries that aren't listed, and all change sign in the inverted crystal.", "Each largest value is over all polarisations of the light and directions of the field. The field's sense, which isn't given, is the one that makes r positive, and its parts' signs follow that.", "A field E changes the refractive index n by −n³rE/2.", "The tests that give the known error had no compound of Hg.", "The values leave out spin–orbit coupling."], "caution": "The crystal's structure or ground state is in some doubt; see the notes after the results.", "values": {"largest_r_pm_per_V": 7.22, "largest_n3r_pm_per_V": 132, "largest_n3r_over_the_permittivity_along_the_field_pm_per_V": 9.42, "of_the_largest_r": {"light_polarised": "along c", "field": "along c", "electrons_part_pm_per_V": 3.13, "ions_part_pm_per_V": 4.09, "clamped_permittivity_along_the_field": 14.0, "vibrations_that_give_most": [{"frequency_cm-1": 71, "part_pm_per_V": 1.48, "kinetic_energy": "60% on Zn, 21% on Hg and 19% on S"}, {"frequency_cm-1": 35, "part_pm_per_V": 0.76, "kinetic_energy": "87% on Hg"}, {"frequency_cm-1": 224, "part_pm_per_V": 0.64, "kinetic_energy": "84% on S and 11% on Zn"}]}, "r_pm_per_V": {"r33": 7.22, "r23": -4.72, "r51": -3.28, "r42": -3.22, "r13": -2.67}, "electrons_parts_pm_per_V": {"r33": 3.13, "r23": -1.76, "r51": -1.23, "r42": -1.74, "r13": -1.28}, "ions_parts_pm_per_V": {"r33": 4.09, "r23": -2.97, "r51": -2.05, "r42": -1.48, "r13": -1.39}, "refractive_indices_for_light_polarised": {"along a": 2.576, "along b": 2.623, "along c": 2.635}}, "structure": {"cell": {"a": 6.876, "b": 8.001, "c": 6.549}, "sites": [["Hg", "4a", 0.0878, 0.1244, 0], ["Zn", "4a", 0.0781, 0.6258, 0.0032], ["S", "4a", 0.0664, 0.6099, 0.6467], ["S", "4a", 0.0975, 0.1397, 0.6096]], "relaxed_in": "r²SCAN", "starting_structure": "a calculated one from the Alexandria database"}, "ground_state": {"method": "r²SCAN", "program": "dft", "energy_above_hull_meV_per_atom": 22, "magnetic_order": "none"}, "notes_on_the_results": {"notes": ["The electrons' response keeps r²SCAN's own gap, which is about 1.1 eV on its k-mesh, though a mesh can miss the band edges. The cell is clamped, as above its acoustic resonances, so the part that a piezoelectric strain adds is left out.", "The product n³r is largest for about the same light and field as r.", "The ratio of n³r to the clamped permittivity along the field is largest for about the same light and field as r.", "The remaining notes are on the crystal's structure and ground state.", "Without spin–orbit coupling, a narrow gap in r²SCAN of a compound of Sb, Te, Hg or Tl can be too wide as well as too narrow."]}, "run_times": {"this_property": ["r²SCAN DFPT Raman tensors and χ⁽²⁾ with their ground state (16 atoms, 48 k-points, 448-point k-mesh for the density and further k-points of its own for the field's response): 22 min on 16 vCPUs (Intel Xeon).", "r²SCAN DFPT Γ-point phonons, permittivity and Born charges with their ground state (16 atoms, 72 k-points, 294-point k-mesh for the density and further k-points of its own for the field's response): 9.0 min on 16 vCPUs (Intel Xeon).", "Together these used 8.3 vCPU-hours."]}}